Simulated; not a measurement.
{"formula": "Ti6Ta2Mo", "space_group": "P-3", "property": "orbital make-up of the electronic states", "method": {"name": "r²SCAN, with Löwdin's projections of the states", "program": "our DFT code", "known_error": "In our tests on 61 crystals, our DFT code and VASP agreed within 0.05 eV on a centre and 1 point on a share nine times in ten, but another choice of orbitals often changes a share by 10 to 60% of itself, and typically moves a centre by 0.1 eV, or by 0.3 for an early metal's d and 0.7 for a metal's p."}, "notes": ["Our DFT code projects the states on free atoms' orbitals, made orthogonal by Löwdin's method, and our own script averages over energy, so counts and shares are approximate.", "A shell's centre is the mean energy of the middle 80% of its filled states, over all its element's atoms, and its marks are the means around their 10% and 90% points. Its count includes its share of the bonds, so a formally empty shell has one too.", "Energies are from the Fermi level, and states are counted down to −17 eV. A shell may have gaps between its marks, so its centre is a mean and needn't be a level. Weight in a distant band can pull a mark far out, and the centre too.", "Densities of states are of both spins, and are converged to about 5%, except beside narrow peaks and in dips. Those at the Fermi level are averaged over about 0.1 eV, so beside a steep edge they take in its tail.", "The rest of the states lies in shells that aren't named, such as most elements' outer s, or in no orbital, as between the atoms. Most metals' empty p shells aren't projected on, so their neighbours' counts and shares take in part of that weight.", "These states are calculated without spin–orbit coupling, which would split Ta 5d."], "values": {"filled_shells": {"Ti 3d": {"electrons_per_atom": 2.9, "centre_eV": -1.5, "lower_mark_eV": -3.1, "upper_mark_eV": -0.3}, "Ta 5d": {"electrons_per_atom": 4.3, "centre_eV": -1.82, "lower_mark_eV": -3.2, "upper_mark_eV": -0.6}, "Mo 4d": {"electrons_per_atom": 5.5, "centre_eV": -1.93, "lower_mark_eV": -3.2, "upper_mark_eV": -0.8}}, "states_at_the_fermi_level_per_eV_per_atom": 0.96, "mean_states_per_eV_per_atom_in_ranges_from_the_fermi_level": {"−1.5 to 0 eV": 1.27, "−0.3 to 0 eV": 0.7, "0 to 0.3 eV": 1.1, "0 to 1.5 eV": 1.26}, "shares_at_the_fermi_level_percent": {"Ti 3d": 74, "Ta 5d": 11, "Mo 4d": 3, "the rest": 12}, "states_at_the_fermi_level_per_eV_per_atom_of_its_element": {"Ti 3d": 1.08, "Ta 5d": 0.46, "Mo 4d": 0.26}}, "structure": {"cell": {"a": 7.937, "c": 2.827}, "sites": [["Ti", "6g", 0.0075, 0.3255, 0.2684], ["Ta", "2d", "1/3", "2/3", 0.7742], ["Mo", "1a", 0, 0, 0]], "relaxed_in": "r²SCAN", "starting_structure": "a calculated one from the Alexandria database"}, "ground_state": {"method": "r²SCAN", "program": "our DFT code", "energy_above_hull_meV_per_atom": 78, "magnetic_order": "none"}, "notes_on_the_results": {"notes": ["Within 1.5 eV of the Fermi level the density of states, per eV and atom and averaged over about 0.1 eV, is highest (1.72) at −1.40 eV. It stays above half of that from −1.98 to −0.28 eV, which reaches beyond those 1.5 eV. Within 1.5 eV of the Fermi level it is lowest (0.69) at −0.15 eV."]}, "run_times": {"this_property": ["Our DFT code, r²SCAN single point with density of states (9 atoms, 325 k-points, 2,300-point k-mesh for the density of states): 26 s on 16 vCPUs (AMD EPYC)."]}}